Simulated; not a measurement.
{"formula": "Sr3Ce2ZrN6", "space_group": "C2/m", "property": "effective masses", "method": {"name": "r²SCAN without spin–orbit coupling or phonons, as the bare bands' conductivity masses, averaged over each edge's carriers at 300 K", "program": "The DFT code and BoltzTraP2 26.3.1", "known_error": "We have no test on f bands, whose masses depend strongly on the functional."}, "notes": ["A carrier's mass is the harmonic mean over directions.", "The distance to the next band is the least at one k-point, among the states within 0.1 eV of the edge.", "Coordinates of k are in the reciprocal axes of the conventional cell.", "The remaining notes are on the crystal's structure and ground state.", "The gap in r²SCAN is typically 20 to 30% too narrow, by our tests."], "caution": "Some of these results are doubtful; see the notes after them.", "values": {"electron_mass_mₑ": 0.72, "electron_masses_by_direction_mₑ": {"at 14° from [101]": 0.63, "along b": 0.73, "at 15° from [10−1]": 0.82}, "electron_density_of_states_mass_mₑ": 1.4, "effective_density_of_conduction_states_at_300_K_per_cm3": 4e+19, "conduction_bottom_at": "zone-boundary point k = (0, 1, 0)", "distance_to_the_next_conduction_band_eV": 0.13, "hole_mass_mₑ": 1.5, "hole_masses_by_direction_mₑ": {"at 14° from a": 1.1, "along b": 1.4, "at 14° from the normal to the ab plane": 2.4}, "hole_density_of_states_mass_mₑ": 3.4, "effective_density_of_valence_states_at_300_K_per_cm3": 1.6e+20, "valence_top_at": "zone-boundary point k = (0, 1, 0)", "distance_to_the_next_valence_band_eV": 0.04}, "structure": {"cell": {"a": 6.145, "b": 10.646, "c": 6.297, "beta": 108.96}, "sites": [["Sr", "2a", 0, 0, 0], ["Sr", "4g", 0, 0.3362, 0], ["Ce", "4h", 0, 0.1669, 0.5], ["Zr", "2d", 0, 0.5, 0.5], ["N", "4i", 0.249, 0, 0.7042], ["N", "8j", 0.2277, 0.3405, 0.7048]], "relaxed_in": "r²SCAN", "starting_structure": "a calculated one from the Alexandria database"}, "ground_state": {"method": "r²SCAN", "program": "dft", "energy_above_hull_meV_per_atom": 9, "magnetic_order": "none"}, "notes_on_the_results": {"notes": ["The conduction band may be cerium's 4f, which r²SCAN misplaces."]}, "run_times": {"this_property": ["r²SCAN single point with band energies, 5 runs (12 atoms, 60 k-points): from 5 s (bands at 88 k-points) to 14 s (bands at 320 k-points) on 16 vCPUs (Intel Xeon), summing to 49 s.", "BoltzTraP2, band interpolation and Boltzmann transport (12 atoms, 10 bands, 588 irreducible k-points): 11 s on 4 vCPUs (Intel Xeon).", "Together these used 14 vCPU-minutes."]}}